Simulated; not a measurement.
{"formula": "Ca2MgIrO6", "space_group": "P2_1/c", "property": "Mössbauer parameters", "of": {"nucleus": "193Ir"}, "method": {"name": "r²SCAN", "program": "dft", "known_error": "These runs use the DFT code's usual PAW data, as the ground state did."}, "notes": ["The hyperfine field rests on the calculated magnetic order, leaves out its orbital and dipolar parts, which can be as large, and isn't given as a value. It has hardly been tested at this nucleus, and may be several times off.", "Spin–orbit coupling is left out, which can move the gradients at and beside Ir. In our tests it moved some heavy elements' by next to nothing, and Bi's in Bi₂Se₃ by over half.", "The gradients are those of the magnetic state, whose order, uneven filling of the orbitals or slight distortion can give a site a gradient or an asymmetry that the structure's symmetry forbids.", "The gradient at Ir depends on how its open d shell is filled, which spin–orbit coupling, left out here, can change. In our tests on four salts of Fe with nearly degenerate d orbitals, the splittings were mostly 1.6 to 3 times too large.", "A range runs over a site's atoms, which the magnetic state makes differ.", "The remaining notes are on the crystal's structure and ground state.", "The ground state's band edges weren't searched for again with spin–orbit coupling, so its gap with that may be too wide. The ground state's two gaps alone don't show whether spin–orbit coupling has inverted the bands.", "The magnetic orders were compared without spin–orbit coupling, which is strong on Ir, and can change which is lowest.", "r²SCAN can choose the wrong magnetic order, or give one to a crystal that really has none."], "caution": "The crystal's structure or ground state is in some doubt; see the notes after the results.", "structure": {"cell": {"a": 5.384, "b": 5.546, "c": 9.377, "beta": 125.02}, "sites": [["Ca", "4e", 0.2614, 0.0548, 0.7486], ["Mg", "2a", 0, 0, 0], ["Ir", "2d", 0.5, 0, 0.5], ["O", "4e", 0.1688, 0.0263, 0.258], ["O", "4e", 0.2554, 0.6961, 0.0445], ["O", "4e", 0.3565, 0.214, 0.0487]], "relaxed_in": "r²SCAN", "starting_structure": "a calculated one from the Alexandria database"}, "values": {"sites": {"Ir": {"isomer_shift_mm_per_s": 0.92, "quadrupole_splitting_mm_per_s": -0.29, "Vzz_1e21_V_per_m2": {"from": -1.85, "to": -1.79}, "asymmetry": {"from": 0.31, "to": 0.54}, "contact_hyperfine_field_T": null}}}, "ground_state": {"method": "r²SCAN", "program": "dft", "energy_above_hull_meV_per_atom": 0, "magnetic_order": "antiferromagnetic"}, "notes_on_the_results": {"notes": ["The parameters are for atoms at rest. Velocities are for the γ ray of 73 keV. The splitting has the sign of eQVzz, for the ground level's tabulated quadrupole moment Q of +751 mb (Stone, IAEA, INDC(NDS)-0833, 2021).", "At Ir the calculation gives a contact hyperfine field of size 90.1 T.", "By Löwdin's projections in the DFT code, Ir's d orbitals hold 6.53 electrons, and dxy + dx²−y² − (dxz + dyz)/2 − dz² is −0.01, with z along the axis of Vzz. These counts move charge from anions to cations, so they compare only between sites with like neighbours, and to about 0.03 electron. A positive imbalance makes Vzz more positive, but uneven p orbitals, which aren't counted, often outweigh it.", "The isomer shift is against Ir metal, from the density at the nucleus by a straight line that is fitted to the measured shifts of 7 sites. So few sites make the known error itself unsure, and five of them are complex ions, which we calculated in salts of our own choice.", "The remaining notes are on the crystal's structure and ground state.", "Without a U, the gap in r²SCAN of a compound with moments on an open d shell can be several times too narrow."]}, "run_times": {"this_property": ["r²SCAN single point with electric field gradients (40 atoms, 96 k-points, spin-polarised): 89 s on 16 vCPUs (Intel Xeon).", "r²SCAN single point (40 atoms, 96 k-points, spin-polarised): 59 s on 16 vCPUs (AMD EPYC).", "Together these used 39 vCPU-minutes."]}}